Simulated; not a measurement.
{"step": "Ge–H + H₂O → Ge–OH + H₂", "site": "a dangling bond on Ge, backed by two Ge and one O", "place": "0.9 Å into the Ge from interface 1, Ge(001) under GeO₂", "stack": "GeO₂ on Ge(001)", "series": ["a molecule that takes the H off one passivated site (at H99, a dangling bond on Ge, backed by two Ge and one O) in a stack of GeO₂ on Ge(001), by the molecule", "water at one passivated site (at H99, a dangling bond on Ge, backed by two Ge and one O) in a stack of GeO₂ on Ge(001), by the passivant", "the step X–H + H₂O → X–OH + H₂ (X is the site's own atom), at the dangling bonds in a stack of GeO₂ on Ge(001)"], "model": "The clean cell has 193 atoms and is 11.4 × 11.4 Å in the plane. It repeats 18 Å of Ge and 11 Å of amorphous GeO₂, with no vacuum. In the plane the Ge has r²SCAN's lattice constant (a = 5.677 Å). The film is one small, fully bonded network of about 3.6 g/cm³, which stands in for the glass. The channel's atoms with one, two and three bonds to O number 4, 4 and 0 at interface 1, and 1, 4 and 3 at interface 2. The cell is one of 48 networks that were annealed by switching bonds under a model of springs, with six H atoms on chosen sorts of site. The learned potential PET-MAD relaxed the lowest, and r²SCAN chose among eight for a low energy, a clean gap, a small field in the channel and a usual density. The cell was aged until 47 anneals and pushes with PET-MAD proposed nothing that r²SCAN put 0.01 eV lower. r²SCAN then relaxed its atoms and its period. A real interface has many local structures, and this is only one.", "method": "Plane-wave PAW DFT in our DFT code, with waves that fade out about a cutoff of 510 eV and end at 561, the one k-point (¼, ¼, ¼) and 0.01 eV of Gaussian smearing. A model of springs sketched routes for this step, with its possible partners and the sides from which they meet. A learned potential followed those, and proposed 4 routes. The meta-GGA r²SCAN took a single point at each one's top, and relaxed the ends of the lowest 3, with all atoms free in a fixed lattice. It ran a climbing-image nudged elastic band of five inner images on 1 of them. The screened hybrid HSE06 then relaxed that route's ends and band again. The values in the double range-separated hybrid HISS are single points on HSE06's structures. The values in r²SCAN+rVV10 and the GGA RPBE are single points on r²SCAN's structures. The periodic images of each stage's fitted dipole are removed by this study's own model of layered dielectrics. Every functional's start, top and end were solved with a search for lower electronic states. This is one step at one site of one model, and another mechanism can be lower. The energies have no vibrations, tunnelling or temperature.", "known_errors": "Against 10 measured activation energies of H₂'s reaction with dangling bonds and of the H's loss, with zero-point terms, HSE06 was 0.35 eV off on average (16% of their size). That missed our marks, but beat predicting no change between like cases. The others' mean misses were: HISS 0.36 eV (17%), r²SCAN 0.39 eV (18%). At the Si and Ge of a channel, its barriers counted from H₂ in the gas were on average 0.33 eV too low (21%), and its energies to free an H atom 0.48 eV too high (18%). Some of the measured barriers count from H₂ dissolved in the oxide, which could move that first error by 0.1 eV (6%) either way. Those are all in Si, SiGe, SiC or SiO₂, and no other material's, passivant's or step's energy was checked. In 162 cases drawn at random, a wider search from another seed found a top over 0.1 eV lower in r²SCAN for 11, by up to 1.05 eV (65% of its barrier). In 124 cases, VASP's r²SCAN barrier on the same structures differed by 0.01 eV on average (0.9%).", "notes": ["In HSE06 and r²SCAN the program warned that an end may lie above its minimum, which would make the barrier from it too low.", "In HSE06 the path from the end has to climb at least 1.55 eV out of a well past the top, which is more than its barrier. So no rate is given that way.", "In HSE06 the path passes a well of at least 1.55 eV, so it is more than one step, and only one of its tops was climbed.", "In HSE06 the path dips at least 1.24 eV under its start on that side of the top, so the barrier from that dip is higher.", "In r²SCAN the path from the end has to climb at least 1.47 eV out of a well past the top, which is more than its barrier. So no rate is given that way.", "In r²SCAN the path passes a well of at least 1.47 eV, so it is more than one step, and only one of its tops was climbed.", "In r²SCAN the path dips at least 1.26 eV under its start on that side of the top, so the barrier from that dip is higher.", "In r²SCAN another route's end, with the products placed otherwise, lies 0.61 eV under this one's, so the barrier from there is that much higher."], "conventions": "The reaction energy is the end's less the start's. Each is this route's own local minimum, with the reactants or the products side by side, and their lowest form can lie well under it. Atoms keep their numbers in the clean stack, but for added ones and the site's own H, which follow those, and z runs across the layers. Each near atom is given in one periodic image, so a bond may cross the cell's edge. An IAO charge is an atom's charge in our DFT code's intrinsic atomic orbitals.", "bonds_in_HSE06": {"broken": ["Ge91–H194", "O195–H197"], "formed": ["Ge91–O195", "H194–H197"]}, "barrier_eV": {"HSE06": 0.99, "HISS": 1.23, "r²SCAN": 0.87, "r²SCAN+rVV10": 0.85, "RPBE": 0.69}, "reverse_barrier_eV": {"HSE06": 0.58, "HISS": 0.74, "r²SCAN": 0.51, "r²SCAN+rVV10": 0.5, "RPBE": 0.44}, "reaction_energy_eV": {"HSE06": 0.41, "HISS": 0.49, "r²SCAN": 0.36, "r²SCAN+rVV10": 0.36, "RPBE": 0.24}, "eV over the neutral passivated site alone and H₂O in the gas": {"start": {"HSE06": 0.49, "HISS": 0.39, "r²SCAN": 0.26, "r²SCAN+rVV10": 0.05, "RPBE": 1.05}, "top": {"HSE06": 1.48, "HISS": 1.62, "r²SCAN": 1.13, "r²SCAN+rVV10": 0.91, "RPBE": 1.74}, "end": {"HSE06": 0.9, "HISS": 0.88, "r²SCAN": 0.62, "r²SCAN+rVV10": 0.41, "RPBE": 1.29}}, "agreement_of_the_functionals": {"spread_of_the_barrier": "0.54 eV, or 55% of HSE06's barrier", "all_give_the_reaction_energy_one_sign": true}, "paths": {"HSE06": {"distance_along_it_angstrom": [0.0, 2.45, 4.96, 5.81, 7.97, 9.73, 11.48], "uncorrected_energy_eV": [0.0, 0.31, -1.24, -1.12, 0.99, 0.44, 0.41], "lengths_angstrom": {"Ge91–H194": [1.5, 1.59, 2.99, 2.88, 2.66, 2.63, 2.44], "Ge91–O195": [3.0, 2.08, 1.78, 1.77, 1.82, 1.76, 1.76], "H194–H197": [2.31, 2.11, 2.02, 1.97, 0.93, 0.75, 0.75], "O195–H197": [0.97, 0.98, 1.65, 1.62, 1.3, 2.03, 2.14]}}, "r²SCAN": {"distance_along_it_angstrom": [0.0, 1.91, 3.81, 5.89, 7.77, 9.39, 11.32], "uncorrected_energy_eV": [0.0, 0.2, -0.23, -1.26, -0.72, 0.86, 0.36], "lengths_angstrom": {"Ge91–H194": [1.51, 1.52, 2.33, 3.07, 2.68, 2.71, 2.44], "Ge91–O195": [3.03, 2.51, 1.86, 1.78, 1.79, 1.83, 1.77], "H194–H197": [2.33, 2.08, 2.13, 2.04, 2.01, 0.91, 0.75], "O195–H197": [0.98, 0.97, 1.2, 1.7, 1.49, 1.33, 2.12]}}}, "hydrogen's_vibrations_in_r²SCAN": {"moving_atoms_with_all_others_held": ["H194", "H197"], "harmonic_modes_per_cm": {"start": [561, 658, 716, 1260, 2243, 3367], "top": ["473i", 298, 972, 1227, 1376, 2027], "end": [345, 391, 460, 689, 892, 4227]}, "zero_point_energy_to_add_eV": {"barrier": {"H": -0.18, "D": -0.127}, "reverse_barrier": {"H": -0.068, "D": -0.048}, "reaction_energy": {"H": -0.112, "D": -0.079}}}, "electrons_in_HSE06": {"gap of Ge, eV": 0.67, "start": {"iao_charges": {"H194": -0.05, "O195": -0.77, "H196": 0.38, "H197": 0.38, "Ge91": 0.61}}, "top": {"iao_charges": {"H194": -0.19, "O195": -0.69, "H196": 0.4, "H197": 0.25, "Ge91": 0.9}}, "end": {"iao_charges": {"H194": -0.03, "O195": -0.79, "H196": 0.38, "H197": 0.07, "Ge91": 0.93}}}, "ends_in_HSE06": {"start": [{"atom": "H194", "bonds_angstrom": {"Ge91": 1.504}}, {"atom": "O195", "bonds_angstrom": {"H196": 0.966, "H197": 0.973}, "bond_angles_degrees": [104.1]}, {"atom": "H196", "bonds_angstrom": {"O195": 0.966}}, {"atom": "H197", "bonds_angstrom": {"O195": 0.973}}, {"atom": "Ge91", "bonds_angstrom": {"H194": 1.504, "O165": 1.767, "Ge88": 2.419, "Ge81": 2.437}, "bond_angles_degrees": [101.7, 104.7, 106.8, 109.5, 112.9, 120.3]}], "end": [{"atom": "H194", "bonds_angstrom": {"H197": 0.752}}, {"atom": "O195", "bonds_angstrom": {"H196": 0.969, "Ge91": 1.765}, "bond_angles_degrees": [111.3]}, {"atom": "H196", "bonds_angstrom": {"O195": 0.969}}, {"atom": "H197", "bonds_angstrom": {"H194": 0.752}}, {"atom": "Ge91", "bonds_angstrom": {"O165": 1.752, "O195": 1.765, "Ge81": 2.442, "Ge88": 2.471}, "bond_angles_degrees": [101.6, 104.9, 106.5, 110.8, 111.0, 121.6]}]}, "near_atoms_in_HSE06_angstrom": {"start": {"H197": [0.76, -0.37, 0.95], "H194": [-1.49, -0.3, 0.45], "O195": [0.65, -1.32, 0.82], "H196": [-0.09, -1.56, 1.4], "O145": [0.47, 1.3, 1.03], "Ge91": [-1.8, -0.96, -0.87], "Ge92": [1.31, 2.17, -0.37], "Ge126": [-0.67, 1.82, 2.28], "Ge81": [-0.07, -2.17, -2.07], "O156": [-2.28, 1.28, 1.82], "Ge84": [2.59, 0.68, -1.98], "O170": [3.04, -2.25, -0.16], "Ge88": [-2.94, 0.68, -2.24], "O165": [-2.95, -2.21, -0.37], "O148": [-0.45, -2.69, 2.84], "Ge90": [1.66, -3.26, -0.65], "Ge83": [-0.13, 3.46, -1.95], "Ge76": [1.28, -0.73, -3.53], "O158": [1.04, -4.04, 0.82], "O144": [2.34, -2.38, 2.8], "Ge115": [1.06, -3.49, 2.47], "Ge75": [-1.45, 2.08, -3.57], "O147": [-0.34, 1.31, 3.91], "O137": [-1.97, -0.9, 4.36], "Ge117": [-1.96, -2.48, 3.69], "Ge122": [-3.81, 2.11, 2.04], "O187": [-3.26, -2.42, 2.54], "Ge67": [-0.08, 0.67, -5.01], "Ge94": [-4.09, -3.44, -0.89]}, "top, those over 0.1 Å from the start": {"H197": [0.0, 0.0, 0.0], "H194": [0.38, 0.43, -0.73], "O195": [-0.9, -0.71, 0.61], "H196": [-0.71, -1.42, 1.26], "O145": [0.68, 1.48, 1.39], "Ge91": [-1.71, -1.21, -0.94], "Ge92": [1.28, 1.97, -0.3], "Ge126": [-0.63, 1.94, 2.42], "Ge81": [0.03, -2.29, -2.24], "O156": [-2.22, 1.43, 1.82], "Ge84": [2.71, 0.73, -2.05], "O170": [2.83, -2.05, -0.17], "Ge88": [-2.85, 0.61, -2.12], "O165": [-2.87, -2.34, -0.31], "O148": [-0.57, -2.59, 2.66], "Ge90": [1.73, -3.32, -0.76], "Ge83": [-0.05, 3.37, -1.9], "Ge76": [1.38, -0.73, -3.55], "O158": [0.9, -3.87, 0.71], "O144": [2.19, -2.24, 2.66], "Ge115": [0.96, -3.42, 2.39], "Ge75": [-1.38, 2.01, -3.52], "O147": [-0.42, 1.49, 4.09], "O137": [-1.96, -0.78, 4.26], "Ge117": [-2.03, -2.38, 3.63], "O187": [-3.41, -2.33, 2.57], "Ge94": [-4.06, -3.54, -0.84]}, "end, those over 0.1 Å from the start": {"H197": [-0.03, 0.41, -0.74], "H194": [-0.15, 0.55, -1.46], "O195": [-0.92, -0.87, 0.74], "H196": [-0.97, -1.63, 1.33], "O145": [0.63, 1.33, 1.01], "Ge91": [-1.73, -1.19, -0.79], "Ge92": [1.43, 2.22, -0.36], "Ge126": [-0.65, 1.72, 2.14], "Ge81": [-0.04, -2.27, -2.18], "O156": [-2.28, 1.35, 1.57], "O170": [2.82, -2.07, -0.14], "Ge88": [-2.88, 0.6, -2.05], "O165": [-2.97, -2.33, -0.31], "O148": [-0.56, -2.65, 2.82], "O158": [0.89, -3.87, 0.76], "O144": [2.2, -2.2, 2.69], "Ge115": [0.97, -3.4, 2.44], "Ge75": [-1.43, 2.02, -3.48], "O147": [-0.43, 1.19, 3.79], "O137": [-2.09, -0.95, 4.47], "O187": [-3.36, -2.39, 2.57], "Ge94": [-4.12, -3.53, -0.84]}}, "run_times": ["r²SCAN relaxation in our DFT code (193 atoms): 119 s on 16 vCPUs (AMD EPYC).", "r²SCAN single point with a search for lower states in our DFT code, 4 runs (193 to 196 atoms): 159 to 747 s each on 16 vCPUs (AMD EPYC, Intel Xeon).", "sketches of the reaction's routes from a model of springs: 5 s on 2 vCPUs (Intel Xeon).", "searches for saddles and their ends with a learned potential, and not DFT (196 atoms): 124 s on one shared H100.", "r²SCAN single point in our DFT code, 4 runs (196 atoms): 49 to 148 s each on 16 vCPUs (AMD EPYC, Intel Xeon).", "r²SCAN relaxation of a reaction's end in our DFT code, 8 runs (196 atoms): 128 to 694 s each on 16 vCPUs (AMD EPYC 9755, AMD EPYC 9R45, Intel Xeon, Intel Xeon 6975P-C).", "r²SCAN elastic band in our DFT code (196 atoms): 1,676 s on 32 vCPUs (AMD EPYC 9755).", "HSE06 relaxation in our DFT code (193 atoms): 317 s on 32 vCPUs (AMD EPYC).", "HSE06 single point with a search for lower states in our DFT code (193 atoms): 48 s on one H200.", "HSE06 relaxation of a reaction's end in our DFT code, 2 runs (196 atoms): 239 to 546 s each on 32 vCPUs (AMD EPYC, AMD EPYC 9755).", "HSE06 elastic band in our DFT code (196 atoms): 167 s on one H100.", "HSE06 single point with a search for lower states in our DFT code, 3 runs (196 atoms): 43 to 44 s each on one H100.", "HISS single point with a search for lower states in our DFT code, 3 runs (196 atoms): 57 to 58 s each on one H100.", "HISS single point with a search for lower states in our DFT code (193 atoms): 60 s on one H200.", "RPBE single point with a search for lower states in our DFT code, 4 runs (193 to 196 atoms): 117 to 159 s each on 16 vCPUs (AMD EPYC, Intel Xeon).", "r²SCAN+rVV10 single point with a search for lower states in our DFT code, 4 runs (193 to 196 atoms): 155 to 331 s each on 16 vCPUs (AMD EPYC, Intel Xeon).", "r²SCAN displacements of hydrogen in our DFT code, 3 runs (196 atoms): 514 to 672 s each on 16 vCPUs (Intel Xeon, Intel Xeon 6975P-C)."]}